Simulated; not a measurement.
{"formula": "SrBrF", "space_group": "P4/nmm", "property": "Bader charges", "method": {"name": "r²SCAN, with Bader's analysis of the density", "program": "our DFT code", "known_error": "In our tests on over 100 crystals, our DFT code's and VASP's mean charges of an element differed by 0.01 e in the median, and by about 0.3 e at most, in perchlorates, where our DFT code's match a calculation with all the electrons."}, "notes": ["A Bader charge is not an oxidation state: in a salt it's usually smaller, and in an alloy it also counts how the atoms share the space.", "Our own script averages the atoms' charges, and gives any maximum of the density on a bond between two like atoms of a non-metal or metalloid to those atoms.", "The remaining notes are on the crystal's structure and ground state.", "The gap of a halide in r²SCAN is typically 25 to 35% too narrow, by our tests."], "structure": {"origin_choice": 2, "cell": {"a": 4.218, "c": 7.408}, "sites": [["Sr", "2c", 0.25, 0.25, 0.1836], ["Br", "2c", 0.25, 0.25, 0.65], ["F", "2a", 0.75, 0.25, 0]], "relaxed_in": "r²SCAN", "starting_structure": "a calculated one from the Materials Project"}, "values": {"mean_charges_e": {"Sr": 1.67, "Br": -0.8, "F": -0.87}, "mean_basin_volumes_Å3": {"Sr": 17.4, "Br": 34.7, "F": 13.8}}, "ground_state": {"method": "r²SCAN", "program": "our DFT code", "energy_above_hull_meV_per_atom": 0, "magnetic_order": "none"}, "run_times": {"this_property": ["Our DFT code, r²SCAN single point with Bader charges (6 atoms, 294 k-points): 4 s on 4 vCPUs (AMD EPYC)."]}}